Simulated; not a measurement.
{"formula": "Tl3Mn2Se4", "space_group": "C2/c", "property": "Bader charges", "method": {"name": "r²SCAN+rVV10, with Bader's analysis of the density", "program": "our DFT code", "known_error": "In our tests on over 100 crystals, our DFT code's and VASP's mean charges of an element differed by 0.01 e in the median, and by about 0.3 e at most, in perchlorates, where our DFT code's match a calculation with all the electrons."}, "notes": ["Sites are numbered by element in the order of the structure's list, and are given only where an element's atoms differ by 0.05 e or more.", "A Bader charge is not an oxidation state: in a salt it's usually smaller, and in an alloy it also counts how the atoms share the space.", "Our own script averages the atoms' charges, and gives any maximum of the density on a bond between two like atoms of a non-metal or metalloid to those atoms.", "Electrons between the atoms, as in an electride, count as an atom's unless the density has a maximum there.", "The values leave out spin–orbit coupling.", "The remaining notes are on the crystal's structure and ground state.", "r²SCAN+rVV10 can give a metal moments that are too large, or that the real one lacks, and can choose the wrong order."], "values": {"mean_charges_e": {"Tl": 0.55, "Mn": 1.07, "Se": -0.95}, "charges_of_unlike_sites_e": {"Se1": -0.98, "Se2": -0.92}, "mean_basin_volumes_Å3": {"Tl": 30.7, "Mn": 14.0, "Se": 32.7}}, "structure": {"cell": {"a": 14.396, "b": 10.644, "c": 6.557, "beta": 92.08}, "sites": [["Tl", "4e", 0, 0.0964, 0.25], ["Tl", "8f", 0.1114, 0.3689, 0.9838], ["Mn", "8f", 0.2133, 0.1266, 0.5798], ["Se", "8f", 0.1243, 0.3184, 0.4947], ["Se", "8f", 0.1706, 0.0819, 0.9348]], "relaxed_in": "r²SCAN+rVV10", "starting_structure": "a calculated one from the Open Quantum Materials Database"}, "ground_state": {"method": "r²SCAN+rVV10", "program": "our DFT code", "energy_above_hull_meV_per_atom": 41, "magnetic_order": "antiferromagnetic"}, "run_times": {"this_property": ["Our DFT code, r²SCAN+rVV10 single point with Bader charges (36 atoms, 96 k-points, spin-polarised): 5.9 min on 16 vCPUs (Intel Xeon)."]}}